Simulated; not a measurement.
{"formula": "Rb4Ce3NpS8", "space_group": "R-3m", "property": "refractive index and optical absorption", "method": {"name": "r²SCAN+rVV10 by independent particles, moved to HSE06's gap, without excitons, local fields, phonons or spin–orbit coupling", "program": "dft", "known_error": "We have no test on magnets, and in our tests on 54 other crystals with direct gaps over 1.2 eV, it missed the refractive index measured below the gap by 3% on average."}, "notes": ["Spin–orbit coupling, which is left out, splits a partly filled f shell, and may change the gap and this spectrum markedly.", "The onsets share the error of HSE06's gap. We have no test on such magnets, and in our tests on four magnetic dioxides of actinides HSE06 missed the measured gap by 0.3 eV on average.", "The remaining notes are on the crystal's structure and ground state.", "r²SCAN leaves the 4f electron of trivalent Ce at the Fermi level, which can make an insulator a metal. A partly filled 4f shell has several states in r²SCAN, and a calculation can end in one that is up to 0.1 eV per atom above the lowest.", "A partly filled 5f shell has several states in r²SCAN, and a calculation can end in one that is up to 0.1 eV per atom above the lowest, with another gap and another ranking of the magnetic orders.", "The ground state's moments on neptunium are the spins alone, without the orbital moments that spin–orbit coupling brings. The real moments on neptunium, and their order, may be quite different, or they may vanish.", "r²SCAN puts the filled 5f levels of neptunium too high and the empty ones too low, so the real gap may be much wider than r²SCAN's.", "r²SCAN+rVV10 can choose the wrong magnetic order, or give one to a crystal that really has none."], "caution": "Some of these results are doubtful; see the notes after them.", "structure": {"cell": {"a": 8.454, "c": 22.779}, "sites": [["Rb", "3a", 0, 0, 0], ["Rb", "9e", 0.5, 0, 0], ["Ce", "9d", 0.5, 0, 0.5], ["Np", "3b", 0, 0, 0.5], ["S", "6c", 0, 0, 0.2333], ["S", "18h", 0.165, 0.835, 0.5659]], "relaxed_in": "r²SCAN+rVV10", "starting_structure": "a calculated one from the Alexandria database"}, "values": {"refractive_index_at_long_wavelengths": 2.13, "electronic_permittivity": 4.55, "refractive_index_at_589_nm": 2.32, "refractive_index_at_589_nm_by_polarisation": {"across c": 2.42, "along c": 2.11}, "birefringence_at_long_wavelengths": 0.17, "birefringence_at_589_nm": 0.311, "abbe_number": null, "onset_of_direct_absorption_at_1_per_μm_eV": 2.14, "onset_above_band_gap_eV": 0.15, "onset_of_direct_absorption_at_10_per_μm_eV": 2.85, "direct_absorption_at_589_nm_per_μm": 0.74, "efficiency_of_an_ideal_solar_cell_0.5_μm_thick_by_direct_absorption_percent": 18.2}, "ground_state": {"method": "r²SCAN+rVV10", "program": "dft", "energy_above_hull_meV_per_atom": 0, "magnetic_order": "ferromagnetic", "kind_of_order_is_decided_in_this_method": false}, "notes_on_the_results": {"notes": ["Every transition is moved up by 1.32 eV, which makes the least direct gap 2.00 eV, as in HSE06. That is also its band gap. The calculated cell is nearly 4 copies of a smaller one, whose bands it folds together, so the least direct gap here may be an indirect gap of that smaller cell.", "The transition across r²SCAN+rVV10's least direct gap, at Γ in this cell's folded zone, is weak: its Kane energy 2|p|²/m is 0.02 eV, as a mean over polarisations (0.03 across c and 0.00 along c). That is summed over the 2 transitions within about 0.03 eV of the lowest. The first transition at that point whose mean Kane energy is 1 eV or more lies 2.51 eV higher.", "Some polarisation reaches 1 per μm at 2.12 eV, and at 2.66 eV all of them do, a spread of 0.54 eV. By axis, it is first reached at 2.12 eV across c and 2.66 eV along c. In between, the strongest absorption falls back to 2.0 per μm, at 2.36 eV.", "Up to 9 eV, the mean ε₂, smoothed by 0.1 eV, has peaks of 1.7 at 2.9 eV, 0.69 at 3.8 eV, 5.0 at 5.5 eV and 6.3 at 8.2 eV.", "Light of 589 nm lies above the direct gap, so the index there is the real part of a complex one, which we haven't tested and which can change fast with the wavelength. The mean index rises by 0.1267 from 656 to 486 nm, for an Abbe number of 10.4, which doesn't count, since the crystal absorbs at or near those wavelengths.", "The mean indices, the absorption, its onsets and the efficiency are from n and k averaged over the three principal polarisations, whose permittivities are the eigenvalues of the complex tensor. The electronic permittivity is the mean of those eigenvalues in the static limit, and so needn't be the mean index squared. At 589 nm the three polarisations have indices of 2.11, 2.42 and 2.42, and coefficients 4πk/λ of 0.42, 0.90 and 0.90 per μm. Where the polarisations differ much, a real film or powder can be far from their mean, depending on its grains' size and orientation.", "Sunlight (AM1.5G) offers 14.7 mA/cm² above the band gap of 2.00 eV, of which a film 500 nm thick on a mirror, with no reflection at its front, absorbs 11.7. With only the radiative loss of a perfect absorber with that gap, a film's efficiency would be 18.2%. That is as uncertain as the absorption near the edge.", "The shift exceeds the gap that it corrects, so the strength of the absorption near the edge is uncertain. Where that absorption is strong, the index is uncertain too, even at long wavelengths. A first run for the transitions at the least direct gap, which isn't listed, settled in another electronic state. It was repeated from the ground state's saved density, and its time includes finding that density again. That density is from an SCF without the optical output, with a smearing of 0.05 eV, starting moments of up to 3.64 μB (the ground state's reach 3.64) and the setting mixing: {negative_modes: turned}. The listed iterations are the optical run's alone. In a magnet one shift for all transitions is crude, and those within an ion's own shell, which colour many such crystals, are missing. With Np, spin–orbit coupling could lower the edge by anything from almost nothing to about 1.2 eV, and no value from this spectrum is corrected for that. If p, d or f levels of Np form a band edge, spin–orbit coupling mixes them, which can brighten a weak or forbidden transition, though not one that parity forbids, and can shrink the spread between polarisations. r²SCAN+rVV10 misplaces the f levels of Ce and Np, so the transitions from or to them are unreliable.", "The remaining notes are on the crystal's structure and ground state.", "The magnetic order is undecided, since the lowest states are too close to rank with confidence.", "The gap depends on the order: in r²SCAN+rVV10 and on the same k-points, another state, with opposed spins and no net moment, has a gap that is 0.07 eV wider."]}, "run_times": {"this_property": ["HSE06 single point with band energies, 2 runs (16 atoms, 16 k-points, bands at 2 k-points, spin-polarised): 4.2 to 4.7 min each on 16 vCPUs (Intel Xeon).", "PBEsol+U single point, 2 runs (16 atoms, 9 k-points, spin-polarised): 15 s to 1.9 min each on 4 vCPUs (Intel Xeon).", "PBEsol+U search for the lowest filling of the orbitals (16 atoms, 9 k-points, spin-polarised, light settings): 74 s on 4 vCPUs (Intel Xeon).", "r²SCAN+rVV10 single point with independent-particle optics, stopped by an error (16 atoms, 256 k-points, 131 empty bands, spin-polarised): 4.2 min on 16 vCPUs (Intel Xeon).", "r²SCAN+rVV10 single point with independent-particle optics, 2 runs (16 atoms, 256 k-points, spin-polarised): 4.2 min (1 k-point for the optics, 74 empty bands) and 29 min (131 empty bands, k·p interpolation between the k-points) on 16 vCPUs (Intel Xeon).", "Together these used 13 vCPU-hours."]}}